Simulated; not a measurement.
{"formula": "Co2Ni3Pt3", "space_group": "Immm", "property": "magnetic ground state among collinear orders", "method": {"name": "r²SCAN", "program": "dft", "known_error": "On metals of V to Ni other than oxides and halides in our tests, it told rightly whether a magnet has a net moment or is an antiferromagnet in 82 of 96, made strong magnets' net moments 14% too large on average, and gave moments to 13 of 22 that have no magnetic order. Its competing phases and elements may have used any of our builds. Put on one zero, their energies agreed within 0.13 meV per atom in nine of ten, but about one magnetic run in fifty ended in another state."}, "notes": ["The moments are spins alone, and a site's is that within a sphere whose radius is about 0.4 of its atom's shortest bond.", "A label such as Ni1 counts that element's sites, in the structure's order.", "The values with spin–orbit coupling rest on a further run, with no atom moved and the spins started along c. All the others leave it out.", "Moments that are too large can reverse the polarisation's sign, as they do in iron.", "r²SCAN puts the magnetic metals Cr, Fe and Co too low in energy beside many of their compounds, so one that has been made can seem unstable, most of all where that element is among its competing phases.", "In our tests r²SCAN made most magnetic metals' net moments too large, a few by over half. A weak moment can be several times too large, and even a large one may not be real."], "caution": "Some of these results are doubtful; see the notes after them.", "values": {"magnetic_order": "ferromagnetic", "kind_of_order_is_decided_in_this_method": true, "net_moment_μB_per_formula_unit": 7.42, "magnetisation_T": 0.86, "site_moments_μB": {"Co": 2.12, "Ni1": 0.83, "Ni2": 0.88, "Pt1": 0.32, "Pt2": 0.39}, "spin_polarisation_at_fermi_level_percent": -75, "with_spin_orbit": {"sizes_of_spin_moments_μB": {"Co": 2.1, "Ni": 0.82, "Pt": 0.35}, "net_spin_moment_μB_per_formula_unit": 7.2}, "without_it_on_the_same_k_points": {"sizes_of_spin_moments_μB": {"Co": 2.11, "Ni": 0.84, "Pt": 0.36}, "net_spin_moment_μB_per_formula_unit": 7.28}, "list_of_orders": [{"order": "parallel spins", "energy_meV_per_magnetic_atom": 0}, {"order": "spins opposed in none of the Co–Ni2 pairs at 2.53 Å, none of the Co–Co pairs at 2.59 Å and all of the Ni2–Ni2 pairs at 3.92 Å (0.8 μB on only 2/3 of the Ni)", "energy_meV_per_magnetic_atom": 44}, {"order": "spins opposed in half of the Co–Ni2 pairs at 2.53 Å, half of the Co–Co pairs at 2.59 Å, all of the Ni1–Ni2 pairs at 2.71 Å and none of the Ni2–Ni2 pairs at 3.92 Å", "energy_meV_per_magnetic_atom": 125}, {"order": "spins opposed in all of the Co–Ni2 pairs at 2.53 Å, half of the Co–Co pairs at 2.59 Å, half of the Ni1–Ni2 pairs at 2.71 Å and all of the Ni2–Ni2 pairs at 3.92 Å (0.3 to 0.8 μB on Ni)", "energy_meV_per_magnetic_atom": 147}]}, "structure": {"cell": {"a": 3.585, "b": 3.735, "c": 14.999}, "sites": [["Co", "4i", 0, 0, 0.2503], ["Ni", "2a", 0, 0, 0], ["Ni", "4j", 0.5, 0, 0.3694], ["Pt", "2c", 0.5, 0.5, 0], ["Pt", "4j", 0.5, 0, 0.1299]], "relaxed_in": "r²SCAN", "starting_structure": "a calculated one from the Alexandria database"}, "ground_state": {"method": "r²SCAN", "program": "dft", "energy_above_hull_meV_per_atom": 11}, "notes_on_the_results": {"notes": ["By their coarse meshes of k-points, the list's energies can be several meV off.", "The polarisation is averaged over about 0.1 eV, and is negative since it favours the minority spin.", "This is the lowest state found from 26 collinear starts. The list's distances and energies, per Co or Ni atom, are from rougher runs with fewer k-points, on the structure relaxed from parallel spins. With the two compared states relaxed and with the full k-points, the best other state lies 40 meV per Co or Ni atom higher. The list leaves out further states, from +127 up."]}}